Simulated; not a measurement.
{"formula": "MgCdTi2O6", "space_group": "R3", "property": "band gap", "method": {"name": "HSE06, without phonons or spin–orbit coupling, but for the values that name the coupling", "program": "dft"}, "notes": ["HSE06's band edges were sought on its k-mesh, at points where the ground state's bands lie at or near their edges, and where its own levels pointed to a narrower gap. So a place that symmetry doesn't fix is usually taken from those bands, and is only rough.", "Coordinates of k are in the reciprocal axes of the conventional cell."], "values": {"band_gap_eV": 4.84, "gap_type": "indirect", "valence_top_at": "near k = (0, 0, 0.46)", "conduction_bottom_at": "near k = (0.08, 0.38, 0.46)", "least_direct_gap_eV": 5.0, "least_direct_gap_at": "near k = (0.01, 0.45, 0.5)", "band_gap_with_spin_orbit_eV": 4.83}, "structure": {"cell": {"a": 5.163, "c": 14.255}, "sites": [["Mg", "3a", 0, 0, 0], ["Cd", "3a", 0, 0, 0.2787], ["Ti", "3a", 0, 0, 0.4959], ["Ti", "3a", 0, 0, 0.7899], ["O", "9b", 0.0108, 0.3579, 0.0694], ["O", "9b", 0.0724, 0.7228, 0.5575]], "relaxed_in": "r²SCAN", "starting_structure": "a calculated one, made by putting other elements into a structure from the Materials Project or the Crystallography Open Database and relaxing it with the learned potential PET-OMat"}, "ground_state": {"method": "r²SCAN", "program": "dft", "energy_above_hull_meV_per_atom": 10, "band_gap_eV": 3.63, "magnetic_order": "none"}, "notes_on_the_results": {"notes": ["The gap with spin–orbit coupling is HSE06's, less the 0.01 eV that the coupling takes from the gap in r²SCAN on this structure."], "on_the_method": {"known_error": "In our tests on 35 oxides of early transition metals to which it gave over 4 eV, HSE06's gap was always wider than the measured one, mostly an edge of absorption, by 1.0 eV on average."}}, "run_times": {"this_property": ["HSE06 single point with band energies (10 atoms, 4×4×4 k-mesh, bands at 4 k-points): 11 s on 16 vCPUs (AMD EPYC).", "r²SCAN+SOC single point with band energies (10 atoms, 98 k-points, with a search for the band edges over many further k-points): 12 s on 16 vCPUs (Intel Xeon).", "Together these used 6.1 vCPU-minutes.", "Of these, the runs added for a study of the band edges with spin–orbit coupling (methods run: r²SCAN+SOC) used 3.2 vCPU-minutes.", "A calculation may also rest on runs that weren't added for it."]}}